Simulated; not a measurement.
{"formula": "Ca2Pt2Cd", "space_group": "Immm", "property": "surface energy and work function", "of": {"face": "(1 0 1)", "termination": "half a plane of Cd, with Ca at 0.79 Å beneath it as cut"}, "method": {"name": "r²SCAN on a slab", "program": "dft", "known_error": "In our r²SCAN tests, work functions were 0.2 eV too low on average and up to 0.7 (37 faces of 16 crystals), and five elements' mean surface energies within 21% of measurement; compounds' are untested."}, "notes": ["The surface stress is rough: in our test on one face of a metal, it went from 0.8 to 1.9 N/m with the mesh and the thickness.", "The cut leaves half of one plane on each side, and a face that ends in a whole plane can have very different values.", "The cut breaks 14.2 Ca–Cd (3.38 to 3.40 Å), 14.2 Ca–Pt (3.10 Å), 10.6 Ca–Ca (3.43 to 3.78 Å) and 7.1 Pt–Cd (2.75 Å) bonds per nm², for the two new faces together.", "The slab is bare and stoichiometric. A learned potential (PET-OMat) chose its cut and starting positions, from which r²SCAN relaxed it. A reconstruction may have been missed, and no other thickness was tried.", "The values leave out spin–orbit coupling."], "values": {"surface_energy_J_per_m2": 0.98, "work_function_eV": 3.09, "tensile_surface_stress_averaged_over_directions_N_per_m": 1.4, "outer_atoms_move_out_from_slab_middle_A": {"Cd": -0.06}}, "structure": {"cell": {"a": 4.442, "b": 5.88, "c": 8.524}, "sites": [["Ca", "4i", 0, 0, 0.2987], ["Pt", "4g", 0, 0.2745, 0], ["Cd", "2b", 0, 0.5, 0.5]], "relaxed_in": "r²SCAN", "starting_structure": "a calculated one from the Materials Project", "slab": {"atoms": 40, "thickness_A": 15.8, "surface_cell": {"a": 5.88, "b": 9.61, "gamma": 90.0}}}, "ground_state": {"method": "r²SCAN", "program": "dft", "energy_above_hull_meV_per_atom": 0, "magnetic_order": "none"}, "notes_on_the_results": {"notes": ["Another cut of this face gives 1.0 J/m², as the mean of its two sides."]}, "run_times": {"this_property": ["The learned potential PET-OMat, first guess at the structure, which DFT may not use (5 atoms): 10 s on 4 vCPUs (AMD EPYC).", "The learned potential PET-OMat, screening and relaxations of candidate slabs, 3 runs (at most 112 atoms): from 30 s (1 face) to 2.9 min (12 faces) on 16 vCPUs, summing to 3.9 min.", "r²SCAN relaxation in a fixed cell, 5 runs (cell with vacuum, 4 steps): from 27 s (20 atoms, 63 k-points) to 76 s (40 atoms, 28 k-points) on 16 vCPUs (AMD EPYC), summing to 4.0 min.", "r²SCAN single point, 8 runs: from 27 s (5 atoms, 2,366 k-points) to 1.9 min (40 atoms, 60 k-points, cell with vacuum) on 16 vCPUs (AMD EPYC), summing to 6.8 min.", "r²SCAN single point, 2 runs (5 atoms): 39 s (1,700 k-points) and 81 s (2,080 k-points) on 4 vCPUs (AMD EPYC).", "Together these used 4.1 vCPU-hours.", "These runs were for 5 cuts of its faces together."]}}